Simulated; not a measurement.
{"formula": "BaCeO3", "space_group": "R-3c", "property": "phonon spectrum", "method": {"name": "harmonic phonons by finite displacements in r²SCAN", "program": "Our DFT code for the forces and phonopy 4.13 for the interpolation, with our own scripts for the force constants and sums", "known_error": "In our tests of r²SCAN, 11 of 136 crystals with a measured structure had an imaginary mode, and in 7 crystals whose lowest mode was at 20i to 73i cm⁻¹, VASP's lay within 9 cm⁻¹ of it."}, "notes": ["The force constants are from frozen waves at 4 distinct wavevectors, on a superlattice that is at least 12 Å across.", "The LO–TO splitting is from Born charges and ε∞ found by perturbation theory in our DFT code with r²SCAN.", "The zone's boundary is listed only where a wave doubles the cell.", "The dispersion's lines are in the reciprocal axes of the conventional cell, and run from Γ up to the wave that doubles the primitive cell. A point with * is interpolated, which is least sure for the lowest branches, and can make a real mode imaginary. At ζ = 0 the longitudinal modes have their shift for that direction. A mode with * that lies below the lowest calculated one may be the interpolation's own error.", "A negative frequency is an imaginary one.", "Wavevectors q are in the reciprocal axes of the conventional cell.", "The remaining notes are on the crystal's structure and ground state.", "The gap in r²SCAN is typically 20 to 30% too narrow, by our tests."], "caution": "Some of these results are doubtful; see the notes after them.", "structure": {"cell": {"a": 6.273, "c": 15.116}, "sites": [["Ba", "6a", 0, 0, 0.25], ["Ce", "6b", 0, 0, 0], ["O", "18e", 0.4289, 0, 0.25]], "relaxed_in": "r²SCAN", "starting_structure": "a calculated one from the Materials Project"}, "values": {"has_imaginary_modes": true, "most_imaginary_frequency_cm-1": -28, "most_imaginary_at": "Γ", "highest_frequency_cm-1": 679, "optical_frequencies_at_gamma_cm-1": [-28, -28, 53, 63, 101, 101, 124, 124, 162, 162, 180, 198, 198, 207, 234, 250, 250, 274, 277, 312, 312, 332, 332, 363, 383, 383, 679], "frequencies_at_zone_boundary_cm-1": {"q = (0, 1/2, 1)": [46, 46, 70, 70, 89, 90, 93, 96, 109, 114, 137, 155, 170, 176, 197, 202, 208, 238, 251, 254, 258, 287, 335, 358, 364, 367, 379, 379, 600, 651], "q = (1/2, 0, 1/2)": [49, 49, 60, 60, 70, 70, 86, 86, 115, 115, 159, 159, 176, 176, 190, 190, 230, 230, 236, 236, 278, 278, 348, 348, 355, 355, 366, 366, 639, 639], "q = (0, 0, 3/2)": [65, 65, 65, 65, 67, 67, 127, 127, 127, 127, 153, 153, 187, 187, 187, 187, 220, 220, 278, 278, 278, 278, 317, 317, 358, 358, 358, 358, 635, 635]}, "dispersion_cm-1": {"(ζ, 0, 0)": {"ζ = 0": [-28, -28, 0, 0, 0, 53, 63, 101, 114, 124, 124, 162, 165, 180, 198, 207, 214, 234, 250, 274, 277, 307, 312, 312, 332, 332, 363, 383, 594, 679], "ζ = 3/4*": [54, 59, 64, 67, 71, 79, 103, 103, 117, 124, 127, 172, 176, 183, 191, 203, 212, 235, 240, 254, 268, 293, 336, 339, 347, 354, 363, 381, 616, 650], "ζ = 3/2": [46, 46, 70, 70, 89, 90, 93, 96, 109, 114, 137, 155, 170, 176, 197, 202, 208, 238, 251, 254, 258, 287, 335, 358, 364, 367, 379, 379, 600, 651]}, "(ζ, ζ, 0)": {"ζ = 0": [-28, -28, 0, 0, 0, 53, 63, 101, 114, 124, 124, 162, 165, 180, 198, 207, 214, 234, 250, 274, 277, 307, 312, 312, 332, 332, 363, 383, 594, 679], "ζ = 1/12*": [-29, 19, 25, 27, 50, 59, 62, 101, 110, 119, 122, 163, 169, 183, 195, 204, 210, 232, 247, 270, 271, 309, 321, 324, 334, 336, 362, 382, 597, 677], "ζ = 1/3*": [45, 52, 62, 70, 71, 78, 92, 107, 112, 122, 138, 154, 158, 178, 198, 209, 221, 231, 241, 241, 271, 277, 345, 354, 359, 365, 371, 371, 632, 635], "ζ = 1/2": [46, 46, 70, 70, 89, 90, 93, 96, 109, 114, 137, 155, 170, 176, 197, 202, 208, 238, 251, 254, 258, 287, 335, 358, 364, 367, 379, 379, 600, 651]}, "(0, 0, ζ)": {"ζ = 0": [-28, -28, 0, 0, 0, 63, 98, 101, 101, 124, 124, 162, 162, 198, 198, 207, 233, 234, 250, 250, 274, 277, 312, 312, 332, 332, 383, 383, 583, 679], "ζ = 3/4*": [38, 38, 49, 49, 60, 76, 98, 116, 116, 125, 125, 168, 168, 193, 199, 199, 207, 246, 254, 254, 287, 304, 304, 306, 336, 336, 379, 379, 598, 668], "ζ = 3/2": [65, 65, 65, 65, 67, 67, 127, 127, 127, 127, 153, 153, 187, 187, 187, 187, 220, 220, 278, 278, 278, 278, 317, 317, 358, 358, 358, 358, 635, 635]}}, "density_of_states": {"bin_width_cm-1": 40, "percent_of_modes": [1, 17, 12, 8, 12, 10, 9, 3, 11, 9, 0, 0, 0, 0, 0, 4, 3], "percent_imaginary": 0.2}, "mean_frequency_cm-1": null, "zero_point_energy_meV_per_atom": null, "vibrational_entropy_J_per_K_mol_atoms": null, "isochoric_heat_capacity_J_per_K_mol_atoms": null}, "ground_state": {"method": "r²SCAN", "program": "our DFT code", "energy_above_hull_meV_per_atom": 0, "magnetic_order": "none"}, "notes_on_the_results": {"notes": ["There are imaginary modes at 1 of the 4 wavevectors that were calculated. The lowest calculated mode is 28i cm⁻¹ at Γ. It has 78% of its kinetic energy on O and 22% on Ba. O moves furthest. So the crystal would distort at 0 K, unless zero-point motion prevents it. Heat can make such a structure stable, which harmonic phonons can't show.", "The optical frequencies at Γ are without the shift of the longitudinal modes, which takes none above the highest.", "The sums over the modes don't count as values, since they need every mode to be real. With every imaginary mode, which is 0.2% of all, taken as a real one of the same size, the sums over the zone give a mean frequency of 224 cm⁻¹, a zero-point energy of 41.8 meV per atom, and at 298 K an entropy of 30.5 and a heat capacity of 22.1 J/(K·mol of atoms). The lowest gap in the spectrum runs from 384 to 583 cm⁻¹."]}, "run_times": {"this_property": ["Our DFT code, r²SCAN single point, 9 runs (10 atoms, 128 k-points): 12 to 25 s each on 4 vCPUs (AMD EPYC), summing to 3.4 min.", "Our DFT code, r²SCAN single point, 21 runs (20 atoms, 64 k-points): 12 to 19 s each on 16 vCPUs (AMD EPYC), summing to 5.3 min.", "Our DFT code, r²SCAN DFPT permittivity and Born charges with their ground state (10 atoms, 108 k-points, 144-point k-mesh for the field's response in a reduced basis, 768-point k-mesh for the sum of the electric susceptibility): 1.8 min on 16 vCPUs (AMD EPYC).", "phonopy, phonon spectrum and thermal properties from given force constants (10 atoms): 2 s on 4 vCPUs (AMD EPYC).", "phonopy, phonon density of states from given force constants (10 atoms): 2 s on 4 vCPUs (AMD EPYC).", "phonopy, phonon dispersion from given force constants (10 atoms): 2 s on 4 vCPUs (AMD EPYC).", "Together these used 2.1 vCPU-hours."]}}